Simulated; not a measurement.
{"formula": "BaAgCuSe2", "space_group": "Cmme", "property": "lattice thermal conductivity", "of": {"temperature_K": 300}, "method": {"name": "harmonic phonons by finite displacements in r²SCAN+rVV10", "program": "Our DFT code for the forces and phonopy 4.13 for the interpolation, with our own scripts for the force constants and sums", "known_error": "In our tests of r²SCAN, 11 of 136 crystals with a measured structure had an imaginary mode, and in 7 crystals whose lowest mode was at 20i to 73i cm⁻¹, VASP's lay within 9 cm⁻¹ of it."}, "notes": ["Wavevectors q are in the reciprocal axes of the conventional cell.", "The remaining notes are on the crystal's structure and ground state.", "r²SCAN+rVV10 puts Cu's and Ag's filled d levels too high, so such a compound's gap is typically 0.6 to 1.1 eV too narrow, and can close."], "structure": {"cell": {"a": 5.942, "b": 14.161, "c": 5.688}, "sites": [["Ag", "4a", 0.25, 0, 0], ["Ba", "4g", 0, 0.25, 0.245], ["Cu", "4d", 0, 0, 0.5], ["Se", "8m", 0, 0.1277, 0.7432]], "relaxed_in": "r²SCAN+rVV10", "starting_structure": "a calculated one from the Alexandria database"}, "values": {"conductivity_W_per_m_K": null}, "ground_state": {"method": "r²SCAN+rVV10", "program": "our DFT code", "energy_above_hull_meV_per_atom": 55, "magnetic_order": "none"}, "notes_on_the_results": {"notes": ["No conductivity was calculated, since the Boltzmann equation needs every phonon to be real.", "There are imaginary modes at 6 of the 6 wavevectors that were calculated. The lowest calculated mode is 41i cm⁻¹ at q = (0, 0, 1/2). It has 98% of its kinetic energy on Cu, and moves the atoms mostly along a. Cu moves furthest. So the crystal would distort at 0 K, unless zero-point motion prevents it. Heat can make such a structure stable, which harmonic phonons can't show."]}, "run_times": {"this_property": ["Our DFT code, r²SCAN+rVV10 single point (10 atoms, 128 k-points): 22 s on 4 vCPUs (AMD EPYC).", "Our DFT code, r²SCAN+rVV10 single point, 46 runs: from 13 s (10 atoms, 128 k-points) to 48 s (20 atoms, 64 k-points) on 16 vCPUs (AMD EPYC), summing to 22 min.", "Our DFT code, r²SCAN DFPT permittivity and Born charges with their ground state (10 atoms, 64 k-points, 336-point k-mesh for the density and further k-points of its own for the field's response): 52 s on 16 vCPUs (AMD EPYC).", "phonopy, phonon spectrum and thermal properties from given force constants (10 atoms): 3 s on 4 vCPUs (AMD EPYC).", "phonopy, phonon density of states from given force constants (10 atoms): 3 s on 4 vCPUs (AMD EPYC).", "Together these used 6.1 vCPU-hours."]}}